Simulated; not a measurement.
{"material": "amorphous SiO₂/largely crystalline HfO₂ with an oxide layer of 75% Al and 25% Pb", "family": "dipole layers between amorphous silica and largely crystalline hafnia", "design": {"dopant": "Pb", "codopant": "Al", "share": 75}, "added_cations_1e14_per_cm2": {"Al": 5.44, "Pb": 1.81}, "method": "Learned potentials made this structure. NEP89 quenched the two films, and PET-MAD relaxed them, and then, with every mass set to 25 u, melted the middle of the stack at 5000 K, held it at 3200 K for 4.5 ps, cooled it to 1400 K in 9 ps and then to 100 K, and relaxed it. r²SCAN at 500 eV (PAW, Γ point, dipole correction) then relaxed it for up to 12 steps, towards 0.12 eV/Å. Atoms tagged 0 stayed where the potentials put them, and those tagged 2 moved as one body. The undoped stacks' and crystalline oxides' values were calculated beforehand in the DFT code, with the same PAW files. A threshold shift is the vacuum step of a blank, which is the same stack with a layer of HfO₂, less this stack's.", "check_against_measurements": "This method missed its check: for six elements, differences between mean shifts were 0.32 V off, where 0.25 was allowed and predicting no change gives 0.44. That supports a large change's direction, and not its size. The other quantities are unchecked. Measured with Al alone, in other stacks: +40 mV for each 10¹⁴/cm² (Suarez-Segovia et al., IEEE Electron Device Letters), and +0.12 V for 0.56 nm of its oxide (Zheng et al., IEEE Transactions on Electron Devices, 2022). No measured shift was compared for Pb.", "limits": "There is no silicon channel, gate metal or fixed charge, and the layer was put at the interface by hand. The potentials have no explicit long-range electrostatics. PET-MAD's energies favour large dipoles more than r²SCAN's do, so it probably exaggerates differences between layers. The slab's free faces can set its gap. The melt's height is fixed by an assumed volume for each oxide, which the added thickness mostly repeats.", "note": "This is one small glass. Its step scatters from glass to glass by 0.6 to 1.2 V, depending on the layer, so only the mean of many is a prediction. A state's shares are as the DFT code divides it among the atoms, and another division would give other shares.", "zero_of_the_shifts": "The blank only adds HfO₂ to HfO₂, which should shift nothing, yet its vacuum step lies 0.26 ± 0.05 V from that of the stack with no layer, for an unknown cause. So the zero of these shifts is unsure by about that much, and those from the blank were mostly more negative than the measured ones. This layer's mean shift is negative from the blank and positive from the stack with no layer, so the calculation doesn't show which way it moves a threshold.", "threshold_shift_of_all_cells_V": {"mean": -0.208, "standard_error": 0.081, "cells": 128, "mean_from_the_stack_with_no_layer": 0.057}, "r2SCAN": {"vacuum_step_hafnia_less_silica_eV": -1.216, "slab_gap_eV": 4.046, "highest_filled_state_shares": {"Si": 0.01, "O": 0.95, "Hf": 0.03, "Al": 0.01, "Pb": 0.0}, "lowest_empty_state_shares": {"Si": 0.02, "O": 0.39, "Hf": 0.01, "Al": 0.02, "Pb": 0.56}, "threshold_shift_V": -0.051, "largest_force_left_eV_per_angstrom": 0.093, "dopants": {"Al": {"effective_coordination_number": 4.08, "oxygen_bond_angstrom": 1.782, "share_of_its_oxygens_on_Si": 0.35, "share_of_its_oxygens_on_Hf": 0.65}, "Pb": {"effective_coordination_number": 2.27, "oxygen_bond_angstrom": 2.251, "share_of_its_oxygens_on_Si": 0.4, "share_of_its_oxygens_on_Hf": 0.6}}, "Si_O_Si_bridges": 45, "oxygens_on_one_Si": 7, "O_O_bonds": 0}, "structure_from_the_learned_potentials": {"cell_angstrom": [10.5, 10.5, 28.0], "elements": "Si O Si O O O O O O Si O O Si O O O Si O O O Si O O O Si O O O O O Si O Si Si Si Si Si Si O O O O O Si Si O O O Si O O Si O Si Si O O Si O Si O O O O Si O O O O O Si O O O O Hf O O O O Hf O O Hf O Hf Hf O O O O O Hf O Hf O Hf O Hf Hf Hf O Hf O Hf O Hf O Hf O O Hf O O Hf O Hf O O O O O O Hf Hf Hf Hf O O O O Hf O O O O O O O O O Hf O O Al O O O O O Al O Pb Al Pb Al Al O O O O O Al", "tags": "1101011001111011100000001111101011110001110010010010100110011011100100011222211212221212111121121112121222112221121122111211122112222222111122121111111111111111111", "positions_angstrom": [[8.714, 4.89, 12.352], [8.118, 1.623, 12.618], [9.562, 9.841, 6.343], [10.113, 9.738, 16.972], [8.583, 8.67, 5.735], [9.798, 4.555, 11.159], [0.228, 2.276, 12.091], [3.155, 3.699, 7.898], [9.185, 4.072, 5.638], [3.178, 5.296, 11.338], [2.545, 0.618, 9.576], [9.888, 10.4, 11.611], [7.765, 8.46, 9.526], [2.905, 9.26, 7.63], [0.773, 8.234, 12.03], [5.827, 2.769, 10.213], [3.132, 9.685, 9.18], [1.441, 1.63, 7.333], [7.373, 2.01, 5.817], [2.531, 6.176, 7.348], [7.741, 3.559, 6.269], [5.068, 5.57, 7.627], [2.299, 7.861, 5.407], [6.284, 1.317, 8.089], [9.665, 1.124, 12.657], [1.122, 3.076, 9.63], [9.166, 8.151, 10.309], [4.555, 4.693, 11.946], [6.015, 0.527, 11.448], [8.574, 0.166, 7.36], [6.075, 9.809, 10.36], [7.752, 3.458, 7.924], [2.387, 8.218, 11.761], [6.978, 2.484, 9.015], [5.826, 4.202, 12.801], [6.983, 1.996, 11.488], [7.122, 0.737, 6.832], [2.515, 6.272, 5.73], [0.587, 4.054, 7.353], [3.354, 9.121, 12.691], [5.665, 2.543, 12.913], [3.406, 5.49, 9.758], [2.121, 0.061, 5.429], [1.067, 1.28, 5.764], [7.593, 7.546, 13.471], [4.037, 5.784, 5.253], [10.129, 0.573, 5.43], [2.577, 8.518, 10.171], [3.575, 5.255, 8.182], [0.416, 9.106, 6.854], [7.298, 4.005, 12.026], [7.108, 8.424, 6.434], [8.814, 8.54, 13.023], [5.492, 5.781, 6.067], [1.964, 9.177, 6.304], [7.48, 10.066, 9.564], [4.733, 9.827, 9.489], [1.657, 3.068, 8.07], [7.347, 8.009, 7.993], [0.581, 3.522, 11.108], [6.476, 8.201, 10.563], [6.373, 9.893, 6.274], [2.834, 6.674, 12.054], [1.967, 4.238, 11.695], [9.78, 8.796, 11.731], [0.985, 2.749, 5.055], [1.237, 5.369, 5.182], [8.045, 2.086, 10.173], [6.233, 7.219, 5.801], [6.572, 4.59, 5.741], [0.334, 4.105, 5.752], [6.14, 8.194, 13.357], [7.594, 6.736, 19.2], [2.406, 8.159, 21.124], [0.643, 3.226, 22.939], [4.155, 7.046, 21.411], [5.9, 5.639, 20.925], [0.519, 1.551, 19.208], [4.137, 1.473, 19.308], [7.659, 0.419, 22.876], [5.895, 10.393, 18.928], [4.151, 3.23, 22.938], [0.649, 0.417, 22.882], [4.148, 1.795, 21.413], [9.485, 4.609, 13.718], [0.655, 7.043, 21.418], [9.435, 5.495, 18.758], [7.646, 3.229, 22.935], [7.937, 6.304, 12.43], [7.866, 9.664, 15.828], [2.355, 9.29, 17.251], [7.804, 4.196, 18.698], [9.397, 4.379, 22.512], [7.907, 4.071, 15.833], [5.947, 5.308, 18.789], [2.393, 0.382, 20.927], [9.441, 0.225, 18.779], [4.274, 6.723, 19.043], [7.382, 2.637, 17.302], [2.397, 4.378, 22.512], [2.412, 0.122, 18.841], [5.898, 2.91, 21.117], [0.714, 8.139, 17.738], [4.147, 5.67, 22.879], [0.645, 1.792, 21.41], [4.161, 8.478, 22.939], [7.633, 7.98, 17.174], [9.444, 7.11, 17.374], [5.9, 4.38, 22.506], [7.654, 8.479, 22.937], [5.905, 8.162, 21.116], [3.938, 8.039, 17.279], [0.654, 6.782, 19.311], [9.398, 5.639, 20.932], [2.436, 5.388, 18.819], [6.246, 6.376, 17.0], [9.408, 9.631, 22.508], [9.408, 8.16, 21.124], [5.742, 3.846, 17.248], [10.039, 4.579, 17.023], [0.643, 9.482, 19.238], [0.659, 8.475, 22.945], [0.718, 4.237, 19.113], [4.065, 2.701, 17.612], [0.728, 2.895, 17.544], [7.65, 1.795, 21.406], [5.908, 9.628, 22.508], [5.734, 1.152, 17.376], [4.123, 9.437, 19.009], [5.902, 0.386, 20.925], [7.646, 5.671, 22.884], [7.654, 7.046, 21.412], [4.151, 0.419, 22.881], [2.396, 2.907, 21.127], [9.403, 0.385, 20.921], [2.391, 5.634, 20.929], [2.252, 6.757, 17.311], [2.339, 1.54, 17.417], [4.123, 4.191, 19.089], [7.784, 9.423, 18.692], [0.649, 5.668, 22.889], [2.406, 9.628, 22.513], [7.649, 1.469, 19.183], [9.397, 2.913, 21.119], [6.818, 5.444, 15.547], [5.11, 0.012, 14.602], [9.28, 1.609, 17.042], [0.586, 3.047, 15.43], [7.728, 6.937, 15.025], [6.925, 1.64, 15.406], [6.296, 10.471, 15.945], [4.09, 7.956, 15.343], [2.497, 4.135, 14.849], [9.621, 4.076, 15.358], [3.677, 1.698, 11.041], [9.312, 0.227, 15.723], [4.612, 8.863, 13.944], [2.483, 4.047, 17.177], [9.922, 0.693, 14.188], [5.794, 9.114, 17.123], [4.097, 2.604, 15.404], [5.836, 4.941, 14.2], [5.38, 1.798, 14.521]]}, "structure_after_r2SCAN": {"cell_angstrom": [10.5, 10.5, 28.0], "elements": "Si O Si O O O O O O Si O O Si O O O Si O O O Si O O O Si O O O O O Si O Si Si Si Si Si Si O O O O O Si Si O O O Si O O Si O Si Si O O Si O Si O O O O Si O O O O O Si O O O O Hf O O O O Hf O O Hf O Hf Hf O O O O O Hf O Hf O Hf O Hf Hf Hf O Hf O Hf O Hf O Hf O O Hf O O Hf O Hf O O O O O O Hf Hf Hf Hf O O O O Hf O O O O O O O O O Hf O O Al O O O O O Al O Pb Al Pb Al Al O O O O O Al", "tags": "1101011001111011100000001111101011110001110010010010100110011011100100011222211212221212111121121112121222112221121122111211122112222222111122121111111111111111111", "positions_angstrom": [[8.806, 5.046, 12.168], [8.145, 1.584, 12.51], [9.562, 9.841, 6.343], [10.282, 9.79, 16.722], [8.583, 8.67, 5.735], [9.874, 4.684, 10.968], [0.218, 2.392, 12.002], [3.155, 3.699, 7.898], [9.185, 4.072, 5.638], [3.223, 5.344, 11.308], [2.644, 0.6, 9.611], [10.018, 10.49, 11.409], [7.821, 8.462, 9.499], [2.905, 9.26, 7.63], [0.832, 8.302, 12.008], [5.842, 2.748, 10.202], [3.178, 9.657, 9.162], [1.441, 1.63, 7.333], [7.373, 2.01, 5.817], [2.531, 6.176, 7.348], [7.741, 3.559, 6.269], [5.068, 5.57, 7.627], [2.299, 7.861, 5.407], [6.284, 1.317, 8.089], [9.718, 1.173, 12.49], [1.171, 3.068, 9.618], [9.267, 8.201, 10.208], [4.601, 4.705, 11.854], [5.976, 0.472, 11.401], [8.574, 0.166, 7.36], [6.09, 9.746, 10.32], [7.752, 3.458, 7.924], [2.432, 8.245, 11.696], [6.974, 2.485, 9.0], [5.943, 4.268, 12.626], [6.961, 1.916, 11.411], [7.122, 0.737, 6.832], [2.515, 6.272, 5.73], [0.587, 4.054, 7.353], [3.437, 9.224, 12.517], [5.822, 2.592, 12.738], [3.411, 5.56, 9.736], [2.121, 0.061, 5.429], [1.067, 1.28, 5.764], [7.697, 7.669, 13.302], [4.037, 5.784, 5.253], [10.129, 0.573, 5.43], [2.57, 8.481, 10.101], [3.575, 5.255, 8.182], [0.416, 9.106, 6.854], [7.409, 4.172, 11.89], [7.108, 8.424, 6.434], [8.875, 8.724, 12.887], [5.492, 5.781, 6.067], [1.964, 9.177, 6.304], [7.498, 10.059, 9.557], [4.78, 9.698, 9.417], [1.657, 3.068, 8.07], [7.347, 8.009, 7.993], [0.615, 3.619, 11.035], [6.548, 8.157, 10.531], [6.373, 9.893, 6.274], [2.895, 6.719, 12.05], [2.005, 4.297, 11.652], [9.872, 8.895, 11.606], [0.985, 2.749, 5.055], [1.237, 5.369, 5.182], [8.051, 2.041, 10.123], [6.233, 7.219, 5.801], [6.572, 4.59, 5.741], [0.334, 4.105, 5.752], [6.236, 8.293, 13.204], [7.74, 6.779, 18.924], [2.56, 8.176, 20.844], [0.797, 3.243, 22.659], [4.309, 7.063, 21.131], [6.055, 5.656, 20.645], [0.683, 1.565, 18.926], [4.288, 1.489, 19.028], [7.813, 0.436, 22.596], [6.027, 10.415, 18.663], [4.305, 3.247, 22.658], [0.804, 0.434, 22.602], [4.303, 1.812, 21.133], [9.621, 4.783, 13.514], [0.809, 7.06, 21.138], [9.591, 5.529, 18.488], [7.801, 3.246, 22.655], [8.088, 6.484, 12.228], [8.016, 9.71, 15.61], [2.494, 9.325, 16.987], [7.961, 4.243, 18.428], [9.552, 4.396, 22.232], [8.065, 4.12, 15.581], [6.084, 5.321, 18.531], [2.548, 0.399, 20.647], [9.595, 0.248, 18.518], [4.419, 6.746, 18.783], [7.54, 2.664, 17.059], [2.551, 4.395, 22.232], [2.545, 0.151, 18.562], [6.053, 2.927, 20.837], [0.86, 8.169, 17.467], [4.302, 5.687, 22.599], [0.799, 1.809, 21.13], [4.315, 8.495, 22.659], [7.764, 7.994, 16.952], [9.591, 7.151, 17.107], [6.054, 4.397, 22.226], [7.809, 8.496, 22.657], [6.06, 8.179, 20.836], [4.073, 8.066, 17.042], [0.81, 6.8, 19.031], [9.552, 5.656, 20.652], [2.571, 5.411, 18.553], [6.374, 6.398, 16.762], [9.562, 9.648, 22.228], [9.563, 8.177, 20.844], [5.899, 3.858, 17.008], [10.209, 4.637, 16.762], [0.786, 9.492, 18.983], [0.814, 8.492, 22.665], [0.861, 4.246, 18.852], [4.208, 2.734, 17.351], [0.878, 2.92, 17.27], [7.804, 1.812, 21.126], [6.062, 9.645, 22.228], [5.877, 1.17, 17.114], [4.26, 9.458, 18.742], [6.056, 0.403, 20.645], [7.8, 5.688, 22.604], [7.809, 7.062, 21.132], [4.306, 0.436, 22.601], [2.55, 2.924, 20.847], [9.558, 0.402, 20.641], [2.545, 5.651, 20.649], [2.398, 6.78, 17.043], [2.485, 1.57, 17.135], [4.266, 4.214, 18.831], [7.93, 9.467, 18.44], [0.803, 5.684, 22.609], [2.56, 9.645, 22.233], [7.801, 1.509, 18.911], [9.551, 2.93, 20.839], [6.97, 5.488, 15.325], [5.221, 0.079, 14.404], [9.441, 1.654, 16.785], [0.735, 3.119, 15.152], [7.853, 7.006, 14.821], [7.08, 1.678, 15.177], [6.45, 10.5, 15.71], [4.184, 7.992, 15.108], [2.641, 4.24, 14.623], [9.776, 4.153, 15.11], [3.592, 1.55, 11.244], [9.451, 0.263, 15.5], [4.709, 8.947, 13.765], [2.627, 4.077, 16.926], [10.083, 0.721, 13.984], [5.935, 9.131, 16.869], [4.237, 2.676, 15.167], [5.937, 5.002, 14.026], [5.527, 1.853, 14.344]]}, "run_times": ["melt and quench of 2 cells with the learned potential PET-MAD, 64 runs (163 atoms): 2,264 to 5,360 s each on 4 vCPUs (AMD EPYC, Intel Xeon).", "r²SCAN relaxation, 128 runs (163 atoms): 98 to 851 s each on 16 vCPUs (AMD EPYC, Intel Xeon).", "HSE06 single point, 4 runs (163 atoms): 408 to 839 s each on 16 vCPUs (AMD EPYC, Intel Xeon)."]}